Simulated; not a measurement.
{"formula": "Ni3CuC", "space_group": "Pm-3m", "property": "relaxed structure and formation energy", "method": {"name": "r²SCAN", "program": "dft", "known_error": "On magnetic metals in our tests, it missed measured formation enthalpies by 0.08 eV per atom and volumes by 2% on average. Its competing phases and elements may have used any of our builds. Put on one zero, their energies agreed within 0.13 meV per atom in nine of ten, but about one magnetic run in fifty ended in another state."}, "notes": ["A learned potential took the relaxation's first steps, and DFT finished it. No distortion of lower symmetry was looked for, except any that an order of spins or orbitals brings, so the crystal may be unstable against one.", "The hull is built from a list of measured and predicted phases of these elements, in the same method. Most of those were relaxed by a learned potential and then loosely by DFT, which in a few left the potential's cell as it was.", "In our tests the cohesive energies of 22 transition metals missed by 0.4 eV per atom on average, and a compound carries its elements' errors in proportion.", "The states at the Fermi level are averaged over about 0.1 eV.", "Our list of phases has no other structure of this formula, so none was compared."], "caution": "Some of these results are doubtful; see the notes after them.", "structure": {"cell": {"a": 3.71}, "sites": [["Ni", "3c", 0, 0.5, 0.5], ["Cu", "1a", 0, 0, 0], ["C", "1b", 0.5, 0.5, 0.5]], "relaxed_in": "r²SCAN", "before_relaxation": {"source": "a calculated one from the Alexandria database", "space_group": "Pm-3m", "cell": {"a": 3.739}, "sites": [["Ni", "3c", 0, 0.5, 0.5], ["Cu", "1a", 0, 0, 0], ["C", "1b", 0.5, 0.5, 0.5]]}}, "values": {"formation_energy_eV_per_atom": 0.12, "energy_above_hull_meV_per_atom": 120, "cohesive_energy_eV_per_atom": 4.97, "band_gap_eV": 0.0, "states_at_fermi_level_per_eV_per_atom": 0.56, "unenhanced_sommerfeld_coefficient_mJ_per_K2_per_mol_of_atoms": 1.32, "density_g_per_cm3": 8.18, "volume_Å3_per_atom": 10.22, "magnetic_order": "ferromagnetic", "kind_of_order_is_decided_in_this_method": true, "net_moment_μB_per_formula_unit": 0.87, "dimensions_of_bonding": 3, "is_polar": false, "nearest_neighbours_Å": {"Ni–C": 1.86, "Ni–Cu": 2.62}, "neighbours": {"Ni": "2 C at 1.86 Å (180° apart), 8 Ni at 2.62 Å and 4 Cu at 2.62 Å", "Cu": "12 Ni at 2.62 Å [cuboctahedron]", "C": "6 Ni at 1.86 Å [CNi₆ octahedron]"}, "shortest_distances_of_other_pairs_Å": {"Cu–Cu": 3.71}, "lowest_mixture_of_other_formulas": [{"formula": "Ni", "share_of_atoms": 0.6}, {"formula": "C", "share_of_atoms": 0.2}, {"formula": "Cu", "share_of_atoms": 0.2}], "energy_above_that_mixture_meV_per_atom": 120}, "notes_on_the_results": {"notes": ["The formation energy is relative to ferromagnetic fcc Ni, fcc Cu and graphite.", "DFT often gives a metal weak moments that the real one lacks, so this one's may not be real."]}, "run_times": {"relaxation_and_ground_state": ["The learned potential PET-OMat, first guess at the structure, which DFT may not use (5 atoms): 7 s on 4 vCPUs (Intel Xeon).", "r²SCAN single point, 11 runs: from 5 s (5 atoms, 686 k-points, light settings) to 40 s (10 atoms, 432 k-points, spin-polarised, light settings) on 4 vCPUs, summing to 2.7 min.", "r²SCAN relaxation (5 atoms, 686 k-points, spin-polarised, 5 steps): 12 s on 4 vCPUs (Intel Xeon).", "r²SCAN single point with band energies (5 atoms, 13×13×13 k-mesh, bands at 146 k-points, spin-polarised): 11 s on 4 vCPUs (Intel Xeon).", "Together these used 13 vCPU-minutes."]}}